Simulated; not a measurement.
{"formula": "EuOCl", "space_group": "P4/nmm", "property": "magnetic ordering temperature, exchange couplings and magnons", "method": {"name": "r²SCAN+U (U = 5.4 eV on Eu) linear response, with a classical Monte Carlo", "program": "The DFT code and UppASD 6.0.2", "known_error": "Our tests had too few crystals with such spins to give its error."}, "notes": ["These values belong to the calculated collinear order, which may well not be the real one, and another order would have others.", "The spins are turned slightly, with all the electrons free to relax, and the energy is mapped on E = −Σ J e·e over pairs of unit vectors, so a positive J favours parallel spins.", "The response is on a k-mesh of 216 points, with 72 empty bands and a smearing of 0.05 eV.", "The Curie–Weiss temperature is much rougher than an ordering temperature, and can have the wrong sign where couplings compete.", "The remaining notes are on the crystal's structure and ground state.", "r²SCAN can make the volume of a compound of divalent Eu 5% too small. It also binds trivalent Eu too weakly, by about 0.6 eV for each Eu atom beyond its usual error, in our test against measurement.", "r²SCAN can choose the wrong magnetic order in a metal."], "caution": "Some of these results are doubtful; see the notes after them.", "structure": {"origin_choice": 2, "cell": {"a": 3.929, "c": 6.919}, "sites": [["Eu", "2c", 0.25, 0.25, 0.1734], ["O", "2a", 0.75, 0.25, 0], ["Cl", "2c", 0.25, 0.25, 0.6329]], "relaxed_in": "r²SCAN", "starting_structure": "a measured one from the Crystallography Open Database"}, "values": {"curie_temperature_K": null}, "ground_state": {"method": "r²SCAN", "program": "dft", "energy_above_hull_meV_per_atom": 0, "magnetic_order": "ferromagnetic", "kind_of_order_is_decided_in_this_method": false}, "notes_on_the_results": {"notes": ["None of the figures below is given as a value, since its Eu has the moment of the trivalent ion, whose real orbital moment cancels its spin, so that the real crystal may lack the model's spins on Eu.", "In this calculation it is an insulator. Its spins are Eu 6.00 μB, with what they induce around them.", "The chief couplings in meV, each with the first atom's number of such neighbours: Eu–Eu +0.09 (4 at 3.67 Å), −0.28 (4 at 3.93 Å), +0.07 (4 at 5.31 Å), −0.04 (4 at 5.56 Å).", "All of one atom's couplings add up to: Eu −0.65 meV. The model fades them out between 7 and 14 Å, and each sum is of the faded ones, though the chief couplings are given whole.", "Cooled in UppASD, the model ends in another collinear order, 0.85 meV per spin below this order. In that state the Eu–Eu pairs at 3.67 Å that are parallel in this order have a mean cosine of 0.00, and the Eu–Eu pairs at 3.93 Å that are parallel in this order have a mean cosine of −1.00.", "In a classical Monte Carlo (UppASD) the cooled state orders at 2.2 K, against 4.1 K in mean field. That state isn't the collinear order that was calculated. Couplings from small turns may not hold so far from the calculated order, so they suggest only that turning some spins would lower it. The Curie–Weiss temperature is −2.5 K.", "In our tests this response put near neighbours' couplings up to about 4 meV too far in favour of the order that it started from. With couplings as weak as these, that can decide whether the order is stable, and raise its temperature and its magnons' energies and speeds.", "The remaining notes are on the crystal's structure and ground state.", "Its Eu has a moment of about 6 μB, which marks it as trivalent, or nearly so. The real trivalent ion has no moment in its ground state, since its orbital moment, which is left out here, cancels its spin. r²SCAN also puts its one empty majority-spin 4f level at or just above the Fermi level, which closes any real gap or makes it far too narrow.", "The magnetic order is undecided, since the lowest states are too close to rank with confidence.", "r²SCAN puts europium's filled 4f states too high, which often closes a gap, and then makes its magnetic order unreliable. In that functional the crystal's electrons nearly fill whole bands, so the real one may well be a semiconductor."]}, "run_times": {"this_property": ["r²SCAN+U single point (6 atoms, 128 k-points, spin-polarised, light settings): 15 s on 4 vCPUs (AMD EPYC).", "r²SCAN+U single point with exchange couplings (6 atoms, 216 k-points, spin-polarised): 2.3 min on 4 vCPUs (AMD EPYC).", "UppASD, classical Heisenberg Monte Carlo temperature scan with the model's ground state (2 spins and 196 couplings per cell, supercells of some thousands of spins): 32 s on 16 vCPUs (AMD EPYC).", "Together these used 19 vCPU-minutes."]}}